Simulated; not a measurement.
{"formula": "Y4Rh3Pd", "space_group": "P4/mmm", "property": "relaxed structure and formation energy", "method": {"name": "r²SCAN", "program": "dft", "known_error": "On alloys and other crystals with few anions or none in our tests, it missed measured formation enthalpies by 0.05 eV per atom and volumes by 1.5% on average. Its competing phases and elements may have used any of our builds. Put on one zero, their energies agreed within 0.13 meV per atom in nine of ten, but about one magnetic run in fifty ended in another state."}, "notes": ["A learned potential took the relaxation's first steps, and DFT finished it. No distortion of lower symmetry was looked for, except any that an order of spins or orbitals brings, so the crystal may be unstable against one.", "The hull is built from a list of measured and predicted phases of these elements, in the same method. Most of those were relaxed by a learned potential and then loosely by DFT, which in a few left the potential's cell as it was.", "In our tests the cohesive energies of 22 transition metals missed by 0.4 eV per atom on average, and a compound carries its elements' errors in proportion.", "The states at the Fermi level are averaged over about 0.1 eV.", "A label such as Rh1 counts that element's sites, in the structure's order.", "The formation energy is relative to hcp Y (ferromagnetic in r²SCAN, unlike the real metal; the moments lower that metal by about 40 meV per Y atom), fcc Rh and fcc Pd (ferromagnetic in r²SCAN, unlike the real metal; the moments lower that metal by about 10 meV per Pd atom).", "Our list of phases has no other structure of this formula, so none was compared."], "values": {"formation_energy_eV_per_atom": -0.876, "energy_above_hull_meV_per_atom": 10, "cohesive_energy_eV_per_atom": 5.49, "band_gap_eV": 0.0, "states_at_fermi_level_per_eV_per_atom": 0.53, "unenhanced_sommerfeld_coefficient_mJ_per_K2_per_mol_of_atoms": 1.24, "density_g_per_cm3": 7.89, "volume_Å3_per_atom": 20.29, "magnetic_order": "none", "list_of_orders": [{"order": "parallel spins (0.2 μB on Rh)", "energy_meV_per_magnetic_atom": -1.3}, {"order": "no moments", "energy_meV_per_magnetic_atom": 0}], "dimensions_of_bonding": 3, "is_polar": false, "nearest_neighbours_Å": {"Y–Rh": 2.96, "Y–Pd": 2.99}, "neighbours": {"Y": "6 Rh (4 at 2.96 and 2 at 2.99 Å), 2 Pd at 2.99 Å and 6 Y (1 at 3.41, 4 at 3.43 and 1 at 3.50 Å)", "Rh1": "8 Y at 2.96 Å and 6 Rh (4 at 3.43 and 2 at 3.46 Å)", "Rh2": "8 Y at 2.99 Å, 4 Pd at 3.43 Å and 2 Rh at 3.46 Å", "Rh3": "8 Y at 2.96 Å, 4 Rh at 3.43 Å and 2 Pd at 3.46 Å", "Pd": "8 Y at 2.99 Å and 6 Rh (4 at 3.43 and 2 at 3.46 Å)"}, "lowest_mixture_of_other_formulas": [{"formula": "YRh", "space_group": "Pm-3m", "share_of_atoms": 0.75, "formation_energy_eV_per_atom": -0.874, "structure_is_from": "the Materials Project"}, {"formula": "YPd", "space_group": "Cmcm", "share_of_atoms": 0.25, "formation_energy_eV_per_atom": -0.921, "structure_is_from": "the Materials Project"}], "energy_above_that_mixture_meV_per_atom": 10}, "structure": {"cell": {"a": 4.846, "c": 6.913}, "sites": [["Y", "4i", 0, 0.5, 0.2467], ["Rh", "1a", 0, 0, 0], ["Rh", "1b", 0, 0, 0.5], ["Rh", "1c", 0.5, 0.5, 0], ["Pd", "1d", 0.5, 0.5, 0.5]], "relaxed_in": "r²SCAN", "before_relaxation": {"source": "a calculated one from the Alexandria database", "space_group": "P4/mmm", "cell": {"a": 4.857, "c": 7.005}, "sites": [["Y", "4i", 0, 0.5, 0.2471], ["Rh", "1a", 0, 0, 0], ["Rh", "1b", 0, 0, 0.5], ["Rh", "1c", 0.5, 0.5, 0], ["Pd", "1d", 0.5, 0.5, 0.5]]}}, "notes_on_the_results": {"notes": ["The relaxed crystal is itself among the listed phases, one from Alexandria.", "This is the lowest state found from nine collinear starts. The list's distances and energies, per magnetic atom, are from rougher runs with fewer k-points, on the structure relaxed from parallel spins. With the two compared states relaxed and with the full k-points, none of them keeps its moments. The atoms that count as magnetic here are 2/3 of the Rh."]}, "run_times": {"relaxation_and_ground_state": ["The learned potential PET-MAD, first guess at the structure, which DFT may not use (8 atoms): 11 s on 4 vCPUs (AMD EPYC).", "r²SCAN single point, 12 runs: from 6 s (8 atoms, 192 k-points, light settings) to 83 s (16 atoms, 100 k-points, spin-polarised, light settings) on 4 vCPUs (AMD EPYC), summing to 3.9 min.", "r²SCAN single point, 5 runs (16 atoms, spin-polarised): from 16 s (96 k-points, light settings) to 29 s (5×5×5 k-mesh, light settings) on 16 vCPUs (AMD EPYC), summing to 1.8 min.", "r²SCAN relaxation, 2 runs (8 atoms, 256 k-points, spin-polarised, 5 steps): 15 to 16 s each on 16 vCPUs (AMD EPYC).", "r²SCAN single point with band energies (8 atoms, 256 k-points, bands at 149 k-points): 20 s on 4 vCPUs (AMD EPYC).", "Together these used 55 vCPU-minutes."]}}